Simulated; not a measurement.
{"formula": "AgTi3S6", "space_group": "R-3", "property": "plasma frequency and Fermi velocity", "method": {"name": "r²SCAN", "program": "The DFT code and BoltzTraP2 26.3.1", "known_error": "In our tests on 28 metals, its plasma frequencies missed the measured ones by 13% in the median and were mostly too high, most of all in the magnets Fe and FeSn, at 1.7 and 2.6 times the measured."}, "notes": ["BoltzTraP2 interpolated the bands from 523 irreducible k-points. The sums over the Fermi surface are at 300 K, without spin–orbit coupling. The plasma frequency is Drude's, unscreened. All electrons are taken to have one mean free path λ, which isn't calculated. Correlations that make electrons heavier are left out."], "structure": {"cell": {"a": 5.951, "c": 19.178}, "sites": [["Ag", "3a", 0, 0, 0], ["Ti", "3b", 0, 0, 0.5], ["Ti", "6c", 0, 0, 0.1678], ["S", "18f", 0.0004, 0.3368, 0.0926]], "relaxed_in": "r²SCAN", "starting_structure": "a calculated one from the Materials Project"}, "values": {"plasma_frequency_eV": 2.24, "rms_fermi_velocity_1e5_m_per_s": 3.05, "resistivity_times_mean_free_path_1e-16_ohm_m2": 31.5, "lowest_plasma_frequency_eV": 1.18, "highest_plasma_frequency_eV": 2.62, "resistivity_times_mean_free_path_along_best_axis_1e-16_ohm_m2": 23.3, "resistivity_times_mean_free_path_along_worst_axis_1e-16_ohm_m2": 104}, "ground_state": {"method": "r²SCAN", "program": "dft", "energy_above_hull_meV_per_atom": 1, "magnetic_order": "none"}, "notes_on_the_results": {"notes": ["The plasma frequency is 2.62 eV in the ab plane and 1.18 along c, with a root mean square of 2.24. On their own k-mesh, these sums have 0.41 states per eV and atom at the Fermi level.", "The resistivity times λ is 23.3 × 10⁻¹⁶ Ω m² in the ab plane and 104 along c, with a harmonic mean of 31.5."]}, "run_times": {"this_property": ["r²SCAN single point with band energies, 5 runs (10 atoms, 245 k-points): from 7 s (bands at 74 k-points) to 15 s (bands at 320 k-points) on 16 vCPUs (AMD EPYC), summing to 57 s.", "BoltzTraP2, band interpolation and Boltzmann transport, 3 runs (10 atoms, 3 bands): from 3 s (74 irreducible k-points) to 4 s (523 irreducible k-points) on 4 vCPUs (AMD EPYC), summing to 10 s.", "Together these used 16 vCPU-minutes."]}}